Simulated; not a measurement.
{"formula": "C3H6N4O5", "space_group": "P2_1/c", "property": "relaxed structure and formation energy", "method": {"name": "r²SCAN+rVV10", "program": "dft", "known_error": "On molecular and organic crystals with hydrogen in our tests, none with a Hubbard U, it put 14 formation energies 0.1 eV per atom below their measured enthalpies, and made volumes 5% too small, on average. Its competing phases and elements may have used any of our builds. Put on one zero, their energies agreed within 0.13 meV per atom in nine of ten, but about one magnetic run in fifty ended in another state."}, "notes": ["A learned potential took the relaxation's first steps, and DFT finished it. No distortion of lower symmetry was looked for, except any that an order of spins or orbitals brings, so the crystal may be unstable against one.", "The hull is built from a list of measured and predicted phases of these elements, in the same method. Most of those were relaxed by a learned potential and then loosely by DFT, which in a few left the potential's cell as it was.", "The formation energy leaves out zero-point energy, which matters with so much hydrogen.", "The cohesive energy is relative to free atoms, and not to free molecules.", "An organic compound can lie far above the hull and still keep, since its bonds change only over high barriers.", "The groups are judged by their atoms' distances, and leave out bonds to metals.", "A label such as C1 counts that element's sites, in the structure's order.", "The formation energy is relative to graphite, H₂ molecules, O₂ molecules and N₂ molecules.", "Our list of phases has no other structure of this formula, so none was compared.", "In a crystal of molecules, the gap in r²SCAN+rVV10 was typically 35 to 45% narrower than by G₀W₀ in our tests."], "values": {"formation_energy_eV_per_atom": -0.205, "energy_above_hull_meV_per_atom": 612, "cohesive_energy_eV_per_atom": 4.13, "band_gap_eV": 3.93, "gap_is_direct": false, "least_direct_gap_eV": 3.95, "density_g_per_cm3": 1.88, "volume_Å3_per_atom": 8.74, "magnetic_order": "none", "covalent_groups_of_non_metals_per_formula_unit": {"C3H6N4O5": 1}, "dimensions_of_bonding": 0, "is_polar": false, "nearest_neighbours_Å": {"C–H": 1.08, "O–N": 1.22, "N–N": 1.38, "C–O": 1.42}, "neighbours": {"C1 and C3": "2 H at 1.08 to 1.09 Å (111° apart), 1 O at 1.42 Å and 1 N at 1.45 to 1.46 Å (O–C–N 110 to 111°)", "C2": "2 H at 1.08 and 1.09 Å (111° apart) and 2 N at 1.46 Å (N–C–N 110°)", "H1, H2, H3, H4, H5 and H6": "1 C at 1.08 to 1.09 Å", "O1, O2, O4 and O5": "1 N at 1.22 to 1.23 Å", "O3": "2 C at 1.42 Å (111° apart)", "N1 and N4": "1 N at 1.38 to 1.39 Å and 2 C at 1.45 to 1.46 Å", "N2 and N3": "2 O at 1.22 to 1.23 Å (125° apart) and 1 N at 1.38 to 1.39 Å"}, "lowest_mixture_of_other_formulas": [{"formula": "NH4HCO3", "space_group": "Pccn", "share_of_atoms": 0.463, "formation_energy_eV_per_atom": -0.965, "structure_is_from": "the Materials Project"}, {"formula": "C3H3O3N3", "space_group": "C2/c", "share_of_atoms": 0.407, "formation_energy_eV_per_atom": -0.711, "structure_is_from": "the Materials Project"}, {"formula": "N2", "space_group": "P4_2/mnm", "share_of_atoms": 0.074, "formation_energy_eV_per_atom": -0.047, "structure_is_from": "the Materials Project"}, {"formula": "CO2", "space_group": "Pa-3", "share_of_atoms": 0.056, "formation_energy_eV_per_atom": -1.384, "structure_is_from": "the Materials Project"}], "energy_above_that_mixture_meV_per_atom": 612}, "measured": ["Measured at 103 K: a = 5.813 Å, b = 17.239 Å, c = 7.299 Å and β = 115.51° (Zeitschrift für Kristallographie - New Crystal Structures, 2016; COD 8106860). The relaxed volume is 4.7% smaller. In the measured cell, the relaxed fractional coordinates put every atom but H within 0.12 Å of its measured place, and every H within 0.22 Å. A measured place of H is often rough, above all where it was found with X-rays, which hardly see H and put it too near the atom that it is bonded to.", "Measured: volume 9.17 Å³/atom (103 K, diffraction)."], "structure": {"cell": {"a": 5.736, "b": 16.766, "c": 7.199, "beta": 114.67}, "sites": [["C", "4e", 0.0724, 0.0642, 0.3298], ["C", "4e", 0.272, 0.195, 0.3871], ["C", "4e", 0.3429, 0.0998, 0.6638], ["H", "4e", 0.013, 0.0144, 0.2246], ["H", "4e", 0.0911, 0.5901, 0.1507], ["H", "4e", 0.1075, 0.2226, 0.4], ["H", "4e", 0.1795, 0.1232, 0.6879], ["H", "4e", 0.3696, 0.2374, 0.331], ["H", "4e", 0.4893, 0.0771, 0.805], ["O", "4e", 0.1558, 0.631, 0.7078], ["O", "4e", 0.22, 0.7159, 0.9525], ["O", "4e", 0.2627, 0.0371, 0.5188], ["O", "4e", 0.2854, 0.0366, 0.0736], ["O", "4e", 0.4642, 0.1533, 0.1225], ["N", "4e", 0.1747, 0.1277, 0.2479], ["N", "4e", 0.2954, 0.6703, 0.8559], ["N", "4e", 0.3206, 0.1038, 0.1445], ["N", "4e", 0.4436, 0.1667, 0.5901]], "relaxed_in": "r²SCAN+rVV10", "before_relaxation": {"source": "a measured one from the Crystallography Open Database", "space_group": "P2_1/c", "cell": {"a": 5.813, "b": 17.239, "c": 7.299, "beta": 115.51}, "sites": [["C", "4e", 0.0709, 0.0635, 0.3265], ["C", "4e", 0.259, 0.1927, 0.386], ["C", "4e", 0.3334, 0.0995, 0.6603], ["H", "4e", 0.0203, 0.0207, 0.2311], ["H", "4e", 0.0779, 0.5805, 0.1566], ["H", "4e", 0.1158, 0.2202, 0.3902], ["H", "4e", 0.1868, 0.1153, 0.682], ["H", "4e", 0.3496, 0.2284, 0.3376], ["H", "4e", 0.464, 0.0814, 0.7888], ["O", "4e", 0.1709, 0.6285, 0.7125], ["O", "4e", 0.2361, 0.7126, 0.9518], ["O", "4e", 0.2621, 0.0382, 0.5164], ["O", "4e", 0.2901, 0.0392, 0.0812], ["O", "4e", 0.4531, 0.1548, 0.1268], ["N", "4e", 0.1654, 0.1272, 0.2461], ["N", "4e", 0.3106, 0.6681, 0.8572], ["N", "4e", 0.3165, 0.1052, 0.1487], ["N", "4e", 0.4299, 0.1662, 0.5909]]}}, "notes_on_the_results": {"notes": ["The strongest bonds, judged by their lengths, form separate C₃H₆O₅N₄ groups, and the shortest contact between those is H–O at 2.26 Å. Between atoms other than H it is O–N at 2.88 Å.", "No moments survive from a start with parallel spins.", "The band gap is indirect, from a point near k = (0.57, 0, −0.24) to Γ. The least direct gap lies at Γ. Here k is in the reciprocal axes of the conventional cell."]}, "run_times": {"relaxation_and_ground_state": ["The learned potential PET-MAD, first guess at the structure, which DFT may not use (72 atoms): 33 s on 4 vCPUs (AMD EPYC).", "r²SCAN+rVV10 single point (72 atoms, 16 k-points, spin-polarised): 24 s on 16 vCPUs (Intel Xeon).", "r²SCAN+rVV10 relaxation, 2 runs (72 atoms): 44 s (84 k-points, 2 steps) and 50 s (16 k-points, 12 steps) on 16 vCPUs (Intel Xeon).", "r²SCAN+rVV10 single point with band energies, 2 runs (72 atoms, 16 k-points): 29 s (bands at 26 k-points) and 56 s (bands at 58 k-points) on 16 vCPUs (Intel Xeon).", "Together these used 56 vCPU-minutes."]}}